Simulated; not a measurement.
{"formula": "Sr3LaCu4O8", "space_group": "Pmc2_1", "property": "band gap", "method": {"name": "HSE06, without phonons or spin–orbit coupling", "program": "dft", "known_error": "In our tests on nine magnetic oxides of copper, HSE06's gap was always wider than the measured one, by 1.4 eV on average."}, "notes": ["Whether the gap is direct is judged in the zone of the magnetic cell, which is twice as large as the crystal's primitive cell and folds its bands.", "Excitations within a partly filled d shell can absorb light far below this gap.", "The remaining notes are on the crystal's structure and ground state.", "r²SCAN binds monovalent Cu in oxides too weakly against divalent Cu and the metal, by about 0.1 eV for each Cu atom in our test against measurement. So it makes Cu₂O unstable against CuO and Cu, though the real one is stable.", "r²SCAN can choose the wrong magnetic order, or give one to a crystal that really has none."], "structure": {"cell": {"a": 3.662, "b": 10.944, "c": 11.042}, "sites": [["Sr", "2a", 0, 0.0055, 0], ["Sr", "2a", 0, 0.2175, 0.2708], ["Sr", "2a", 0, 0.4888, 0.0653], ["La", "2a", 0, 0.2845, 0.7937], ["Cu", "2b", 0.5, 0.035, 0.7454], ["Cu", "2b", 0.5, 0.2481, 0.531], ["Cu", "2b", 0.5, 0.2478, 0.034], ["Cu", "2b", 0.5, 0.4653, 0.3128], ["O", "2a", 0, 0.064, 0.7278], ["O", "2a", 0, 0.4693, 0.32], ["O", "2b", 0.5, 0.1061, 0.1329], ["O", "2b", 0.5, 0.1365, 0.4138], ["O", "2b", 0.5, 0.1522, 0.8872], ["O", "2b", 0.5, 0.3531, 0.1712], ["O", "2b", 0.5, 0.3566, 0.6534], ["O", "2b", 0.5, 0.387, 0.9277]], "relaxed_in": "r²SCAN", "starting_structure": "a calculated one from the Materials Project"}, "values": {"band_gap_eV": 2.56, "gap_type": "direct", "least_direct_gap_eV": 2.56, "sizes_of_the_largest_moments_within_atomic_spheres_μB": {"Cu": 0.67}}, "ground_state": {"method": "r²SCAN", "program": "dft", "energy_above_hull_meV_per_atom": 18, "band_gap_eV": 0.42, "magnetic_order": "antiferromagnetic"}, "run_times": {"this_property": ["HSE06 single point with band energies (64 atoms, 8 k-points, bands at 1 k-point, spin-polarised): 1.7 min on 32 vCPUs (AMD EPYC)."]}}